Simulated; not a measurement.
{"formula": "InSb", "space_group": "P6_3mc", "property": "point defect", "of": {"defect": "Ni on In's site"}, "method": {"name": "HSE06 supercell at one k-point, with the atoms held where r²SCAN+rVV10 left them after a search in PBEsol, and corrected for its size", "program": "VASP 6.6.1, with our DFT code for the band gap and the permittivities, and pydefect 0.10.1 for the correction", "known_error": "Twelve levels of V to Ni in five semiconductors, none an oxide or halide, lay 0.2 eV too near the valence band on average and up to 0.75."}, "notes": ["Where Ni has a partly filled d or f shell, its levels are less sure, since its structures and spins are r²SCAN's, and a hybrid too can misplace such a shell.", "Only the nearest neighbours are listed, so longer bonds may be left out.", "The remaining notes are on the crystal's structure and ground state.", "A real form can lie above another if it is made at high pressure or temperature. DFT can also misrank two forms, as r²SCAN puts rutile above anatase, and hcp Co above bcc.", "With spin–orbit coupling a gap in r²SCAN+rVV10 is usually too narrow, so it needn't be nearer the real one than the gap without."], "caution": "Some of these results are doubtful; see the notes after them.", "structure": {"cell": {"a": 4.597, "c": 7.575}, "sites": [["In", "2b", "1/3", "2/3", 0], ["Sb", "2b", "1/3", "2/3", 0.3737]], "relaxed_in": "r²SCAN+rVV10", "starting_structure": "a calculated one from the Materials Project"}, "values": {"host_band_gap_eV": 0.37, "stable_charges": [0, -1], "further_charges_may_be_stable": true, "transition_levels": [{"charges": "0/-1", "above_valence_band_eV": null, "below_conduction_band_eV": null}]}, "ground_state": {"method": "r²SCAN+rVV10", "program": "our DFT code", "energy_above_hull_meV_per_atom": 9, "magnetic_order": "none"}, "notes_on_the_results": {"notes": ["Charges from +1 to −3 were calculated, in a supercell of 48 atoms whose images lie 11.9 Å apart. There, at one mean-value k-point, away from Γ, VASP relaxed 21 defect structures with PBEsol, and then, with r²SCAN+rVV10, the best at each charge that the defect held. A relaxation stops, often at its first step in the second functional, once it is predicted to gain under 4 meV more in the first or 8 meV in the second, and that gain is counted. One that runs out of steps may have up to 50 meV left. The size correction (after Kumagai and Oba) uses a static permittivity of 14.0 to 15.3 by axis, from our DFT code's perturbation theory with r²SCAN. That functional gives this crystal a direct gap of only 0.14 eV, so the permittivity is a rough one, from a coarse k-mesh that avoids the points of high symmetry.", "VASP then ran HSE06 on four of the defect's structures and on the perfect cell, with the atoms held. Those are the states that were stable in r²SCAN or might become so, and the hybrid hasn't tested any other charge. The valence-band top is the perfect cell's highest level, moved by r²SCAN's step from its k-point to the true top, and the gap of 0.4 eV is HSE06's by our DFT code. Spin–orbit coupling is left out, and may narrow that gap by up to a few tenths of an eV.", "As the Fermi level rises through the gap, the defect's charge goes from 0 to −1. (0/−1) isn't settled: at a charge of 0, a further hole may well be held like the one before it, but this method can't show by how much. It isn't known whether the defect can turn positive.", "Counting from the valence-band top, the study from r²SCAN+rVV10's energies, in the same gap, has (0/−1) at 0.06 eV. Not all of that study's levels are settled.", "At a charge of −1, with two unpaired electrons and 76% of the atoms' spin on one Ni, it has 4 Sb at 2.50 Å, where In had 4 Sb at 2.82 Å.", "At a charge of −1, HSE06 leaves a force of 0.8 eV/Å, net of any in the perfect cell, on an atom, so that state might gain up to some tenths of an eV by relaxing.", "These further numbers aren't settled. By HSE06's own states, at +1, 0, −1 and −2, (0/−1) lies 0.01 eV inside the valence band. The energy of so spread a hole depends on the cell. At its one k-point, the perfect crystal's highest filled level lies 0.32 eV below the valence-band top, and the hole gains up to 0.08 eV by exchange with itself.", "The remaining notes are on the crystal's structure and ground state.", "The crystal lies 9 meV per atom above another structure of this formula, a measured one (COD 9008853) in space group F-43m.", "In r²SCAN+rVV10, a gap as narrow as this crystal's is often half the real one, or less."]}, "run_times": {"this_property": ["Our DFT code, r²SCAN single point, 2 runs (4 atoms): 12 s (75 k-points) and 14 s (320 k-points) on 4 vCPUs (Intel Xeon).", "Our DFT code, r²SCAN single point with band energies, 3 runs (4 atoms, 196 k-points): from 5 s (bands at 4 k-points) to 25 s (bands at 90 k-points) on 4 vCPUs, summing to 43 s.", "Our DFT code, HSE06 single point (4 atoms, 144 k-points): 15 s on 16 vCPUs (AMD EPYC).", "Our DFT code, HSE06 single point with band energies, 2 runs (4 atoms, 144 k-points, bands at 3 k-points): 29 to 39 s each on 16 vCPUs.", "Our DFT code, r²SCAN DFPT permittivity and Born charges with their ground state (4 atoms, 75 k-points): 98 s on 4 vCPUs (AMD EPYC).", "Our DFT code, r²SCAN DFPT Γ-point phonons with their ground state (4 atoms, 75 k-points): 3.7 min on 4 vCPUs (AMD EPYC).", "pydefect, finite-size charge corrections, 25 runs: 2 to 3 s each on 4 vCPUs (AMD EPYC), summing to 56 s.", "Its runs, timed or not, include those on the perfect crystal, and the semilocal search for the defect's structures."]}}